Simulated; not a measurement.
{"material": "amorphous Hf₅₃Al₃₆Sr₁₁ oxide", "family": "amorphous high-κ oxides", "design": {"base": "Hf", "second": "Al", "second_percent": 36, "third": "Sr", "third_percent": 11, "fourth": null, "fourth_percent": 0, "nitrogen": 0}, "nominal_atomic_percent": {"Al": 13.28, "Hf": 19.56, "O": 63.1, "Sr": 4.06}, "method": "One cell of this glass, which learned potentials quenched from the melt and DFT then relaxed. One cell's values scatter about the glass's. Springs kept the hot anions from pairing. So fast a quench leaves more disorder than a real glass has, and the composition may really crystallise or unmix. VASP then calculated the cells in r²SCAN+rVV10 at one k-point, without spin. A cell counts as relaxed if no force is over 0.15 eV/Å. A learned potential proposes how the ions follow a strain or a field, and directions in which it slides are pinned. That can leave one cell's modulus a fifth too high. The moduli are Voigt's averages, an upper bound. Neighbours are counted within 1.32 times the cation's usual distance to its three nearest anions, and their means are over the cations. The mean bond length averages each kind of bond's median. The formation energy is from the elements' crystals and molecules, whose runs had their own cutoff and k-meshes, with no correction. The electrons' responses are plain r²SCAN's. The spectrum is of independent electrons on a finer mesh, with the empty bands raised by HSE06's shift. Tauc's line is fitted where α is 30,000 to 200,000 per cm, and no gap is given where it ends well below the cells' lowest transitions. The index is at 633 nm, from ε∞ in a finite field, with that spectrum's dispersion.", "check_against_measurements": {"summary": "Against measurements on dense films and bulk glasses of oxides and oxynitrides, this method's mean error, and its root-mean-square error in a change, were: density 1% low and 5% (45 cases); Young's modulus 18% low and 21% (29 cases); index 1% high and 3% (34 cases); dielectric constant κ 3% low and 37% (76 cases); Tauc gap 13% low and 23% (31 cases, and 1 with no value). Over amorphous materials of all sorts, they were 1% high and 2% for 50 bond lengths, and 1% high and 13% for 53 coordination numbers. No formation energy or thermal conductivity was compared.", "properties": {"density": {"bar": "met", "least_change_taken_as_resolved": "12%"}, "Young's modulus": {"bar": "missed, with an error in a change of 21% (23% among films), against a bar of 11% and 64% for predicting no change", "least_change_taken_as_resolved": "26%"}, "refractive index": {"bar": "missed, with an error in a change of 4.1% among films, against a bar of 3.5% and 19% for predicting no change", "least_change_taken_as_resolved": "7%"}, "dielectric constant κ": {"bar": "missed, with an error in a change of 37% (45% among films), against a bar of 15% and 90% for predicting no change", "least_change_taken_as_resolved": "57%"}, "Tauc gap": {"bar": "missed, with an error in a change of 23%, against a bar of 9% and 39% for predicting no change", "least_change_taken_as_resolved": "26%"}, "mean bond length": {"bar": "missed, with an error in a change of 2.7% among films, against a bar of 2% and 22% for predicting no change", "least_change_taken_as_resolved": "4%"}, "mean coordination number": {"bar": "missed, with an error in a change of 13% (15% among films), against a bar of 10% and 69% for predicting no change", "least_change_taken_as_resolved": "17%"}}}, "atoms_in_the_cell": {"Al": 14, "Hf": 19, "O": 63, "Sr": 4}, "density_g_per_cm3": 6.599, "youngs_modulus_gpa": 111.105, "mean_coordination": 5.622, "mean_bond_length_angstrom": 2.079, "formation_energy_ev_per_atom": -3.525, "static_dielectric_constant": 14.772, "refractive_index": 1.874, "tauc_gap_ev": 5.745, "bulk_modulus_gpa": 100.075, "shear_modulus_gpa": 42.247, "electronic_dielectric_constant": 3.427, "hse06_gap_between_levels_at_gamma_ev": 5.431, "failures": [], "structure_from_the_learned_potential": {"cubic_cell_side_angstrom": 10.898, "positions_angstrom": {"Al": [[8.874, 1.369, 9.74], [5.305, 4.408, 0.363], [4.863, 10.168, 5.349], [4.102, 1.184, 8.524], [1.744, 7.873, 9.547], [6.95, 5.828, 2.812], [1.418, 1.463, 6.827], [7.239, 9.352, 9.269], [10.081, 6.502, 5.591], [6.962, 0.211, 0.707], [1.839, 7.331, 3.611], [4.364, 8.92, 8.278], [3.426, 5.655, 8.839], [8.626, 10.738, 3.288]], "Hf": [[10.47, 1.513, 1.366], [0.367, 8.998, 1.657], [1.428, 4.749, 6.114], [9.193, 3.328, 3.84], [7.958, 7.573, 0.687], [9.479, 3.538, 7.648], [1.395, 10.75, 9.831], [8.515, 4.402, 0.24], [2.0, 0.131, 3.604], [1.559, 3.18, 3.32], [3.36, 1.686, 0.946], [4.653, 7.239, 5.774], [4.182, 3.436, 6.553], [7.81, 8.565, 5.763], [6.782, 0.8, 7.5], [6.295, 6.22, 8.591], [9.748, 6.81, 8.581], [7.17, 5.108, 5.719], [4.173, 5.13, 3.637]], "O": [[2.344, 4.987, 2.889], [1.419, 0.433, 5.422], [3.599, 7.286, 3.866], [9.689, 3.405, 1.799], [8.38, 5.712, 1.74], [7.433, 4.271, 3.71], [10.039, 10.6, 2.213], [2.407, 6.368, 10.029], [0.873, 6.73, 5.044], [8.503, 1.54, 3.787], [6.742, 7.493, 2.247], [7.075, 10.656, 2.482], [5.897, 0.643, 5.693], [10.579, 0.812, 10.282], [0.76, 8.937, 10.569], [8.506, 3.563, 5.874], [0.317, 1.639, 3.351], [2.358, 3.197, 5.257], [4.954, 3.553, 4.701], [1.74, 10.889, 1.334], [5.917, 8.814, 4.871], [9.308, 3.142, 9.665], [4.894, 5.21, 9.705], [8.607, 8.199, 9.444], [10.517, 5.373, 6.954], [5.671, 4.756, 7.083], [9.563, 7.848, 6.648], [8.895, 9.69, 4.636], [3.946, 9.09, 6.469], [1.327, 7.256, 1.951], [4.116, 6.972, 7.831], [6.785, 3.521, 0.331], [2.861, 9.184, 9.183], [3.121, 1.719, 7.189], [8.505, 6.46, 4.846], [10.037, 5.676, 10.169], [0.673, 7.568, 8.236], [9.595, 8.113, 1.505], [6.567, 7.05, 6.654], [3.118, 1.874, 2.993], [8.449, 1.28, 0.631], [0.42, 2.927, 7.076], [3.89, 10.48, 3.941], [5.034, 10.625, 8.331], [5.861, 8.211, 9.028], [7.388, 0.281, 9.539], [7.452, 9.73, 7.383], [7.31, 6.019, 10.327], [1.328, 2.715, 1.202], [0.955, 0.165, 7.969], [5.198, 0.794, 0.98], [5.381, 5.187, 1.999], [0.065, 4.219, 4.458], [8.172, 5.375, 7.835], [3.855, 3.483, 0.565], [5.405, 2.284, 7.993], [2.995, 1.108, 9.89], [8.615, 1.655, 7.833], [2.721, 4.444, 7.777], [3.403, 5.507, 5.62], [6.939, 9.347, 0.22], [1.308, 9.112, 3.653], [5.858, 6.098, 4.409]], "Sr": [[0.708, 9.206, 6.336], [5.144, 9.099, 2.294], [6.006, 1.815, 3.377], [1.111, 5.173, 0.689]]}}, "structure_relaxed_by_dft": {"cubic_cell_side_angstrom": 10.887, "positions_angstrom": {"Al": [[8.882, 1.352, 9.728], [5.284, 4.377, 0.355], [4.927, 10.135, 5.354], [4.111, 1.167, 8.515], [1.734, 7.895, 9.525], [6.979, 5.807, 2.813], [1.434, 1.498, 6.754], [7.216, 9.334, 9.238], [10.081, 6.397, 5.543], [6.951, 0.184, 0.708], [1.825, 7.277, 3.616], [4.368, 8.898, 8.26], [3.414, 5.657, 8.846], [8.653, 10.715, 3.32]], "Hf": [[10.392, 1.589, 1.375], [0.388, 9.011, 1.672], [1.444, 4.78, 6.157], [9.231, 3.261, 3.882], [7.947, 7.586, 0.689], [9.48, 3.556, 7.672], [1.393, 10.748, 9.748], [8.493, 4.423, 0.212], [2.106, 0.065, 3.573], [1.545, 3.186, 3.393], [3.337, 1.662, 0.96], [4.646, 7.208, 5.761], [4.182, 3.423, 6.549], [7.799, 8.503, 5.735], [6.795, 0.794, 7.502], [6.296, 6.183, 8.569], [9.748, 6.836, 8.552], [7.16, 5.063, 5.693], [4.184, 5.121, 3.605]], "O": [[2.309, 4.982, 2.926], [1.349, 0.529, 5.297], [3.596, 7.241, 3.84], [9.573, 3.448, 1.769], [8.397, 5.759, 1.71], [7.452, 4.253, 3.693], [10.162, 10.686, 2.333], [2.368, 6.377, 10.011], [0.898, 6.75, 5.091], [8.406, 1.503, 3.851], [6.717, 7.467, 2.243], [7.122, 10.59, 2.465], [5.918, 0.643, 5.694], [10.592, 0.81, 10.282], [0.78, 8.955, 10.578], [8.531, 3.542, 5.879], [0.033, 1.944, 3.396], [2.324, 3.186, 5.307], [4.937, 3.532, 4.687], [1.865, 10.825, 1.407], [5.937, 8.776, 4.836], [9.333, 3.123, 9.689], [4.876, 5.214, 9.712], [8.606, 8.219, 9.438], [10.527, 5.378, 7.003], [5.67, 4.726, 7.074], [9.508, 7.753, 6.626], [8.96, 9.648, 4.661], [4.004, 9.079, 6.462], [1.229, 7.212, 1.975], [4.086, 6.954, 7.812], [6.768, 3.507, 0.24], [2.877, 9.188, 9.178], [3.142, 1.677, 7.157], [8.484, 6.431, 4.815], [10.033, 5.677, 10.139], [0.653, 7.657, 8.208], [9.527, 8.287, 1.525], [6.56, 7.004, 6.628], [3.082, 1.868, 3.024], [8.437, 1.244, 0.632], [0.427, 2.939, 7.082], [3.95, 10.443, 3.95], [5.061, 10.603, 8.349], [5.868, 8.177, 8.961], [7.406, 0.262, 9.527], [7.446, 9.702, 7.349], [7.313, 6.041, 10.296], [1.306, 2.673, 1.25], [0.964, 0.174, 7.888], [5.19, 0.804, 1.005], [5.41, 5.146, 1.986], [0.038, 4.353, 4.522], [8.165, 5.343, 7.836], [3.818, 3.484, 0.606], [5.41, 2.273, 8.0], [2.984, 1.119, 9.876], [8.623, 1.657, 7.841], [2.735, 4.424, 7.798], [3.42, 5.469, 5.612], [6.856, 9.323, 0.195], [1.351, 9.065, 3.671], [5.849, 6.068, 4.397]], "Sr": [[0.488, 9.276, 6.209], [5.134, 9.066, 2.263], [6.012, 1.797, 3.373], [1.1, 5.132, 0.686]]}}, "run_times": ["melt and quench on the learned potential PET-MAD-S 1.6 (with VASP's single points, to correct its pressure), 6 runs (97 to 103 atoms): 6,100 to 6,640 s each on 4 vCPUs (AMD EPYC).", "r²SCAN+rVV10 relaxation in VASP, 6 runs (97 to 103 atoms): 295 to 788 s each on 16 vCPUs (AMD EPYC, Intel Xeon).", "r²SCAN response to a field in VASP, 4 runs (98 to 103 atoms): 686 to 1,016 s each on 16 vCPUs (AMD EPYC, Intel Xeon).", "r²SCAN+rVV10 force constants in VASP, 4 runs (98 to 103 atoms): 465 to 1,024 s each on 16 vCPUs (AMD EPYC, Intel Xeon).", "r²SCAN+rVV10 elastic constants in VASP, 6 runs (97 to 103 atoms): 842 to 1,842 s each on 16 vCPUs (AMD EPYC, Intel Xeon).", "HSE06 levels in VASP, 4 runs (98 to 103 atoms): 140 to 196 s each on 16 vCPUs (AMD EPYC, Intel Xeon).", "r²SCAN optical spectrum in VASP, 4 runs (98 to 103 atoms): 536 to 745 s each on 16 vCPUs (Intel Xeon)."]}